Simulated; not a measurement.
{"formula": "Nb2WFe", "space_group": "P4/mmm", "property": "magnetic moments under pressure", "method": {"name": "r²SCAN, from cells of slightly less and more volume with the shape and atoms relaxed, at 0 K", "program": "dft", "known_error": "In our tests of r²SCAN on three strongly magnetic metals, the net moment's fall with pressure was within 12% of the measured one in two of them, but three times too small in YFe₂, and in 29 crystals whose d ln m/d ln V was 1 or more, another meta-GGA found no magnetic order in half, and typically differed by a factor of two in the rest."}, "notes": ["The values leave out spin–orbit coupling.", "The remaining notes are on the crystal's structure and ground state.", "r²SCAN puts the magnetic metals Cr, Fe and Co too low in energy beside many of their compounds, so one that has been made can seem unstable, most of all where that element is among its competing phases.", "r²SCAN can give a metal moments that are too large, or that the real one lacks, and can choose the wrong order."], "values": {"log_moment_slope_with_log_volume": 2.53, "hydrostatic_bulk_modulus_GPa": 196}, "structure": {"cell": {"a": 3.197, "c": 6.223}, "sites": [["Nb", "2g", 0, 0, 0.2558], ["W", "1c", 0.5, 0.5, 0], ["Fe", "1d", 0.5, 0.5, 0.5]], "relaxed_in": "r²SCAN", "starting_structure": "a calculated one from the Alexandria database"}, "ground_state": {"method": "r²SCAN", "program": "dft", "energy_above_hull_meV_per_atom": 77, "magnetic_order": "ferromagnetic"}, "notes_on_the_results": {"notes": ["With 2% less and more volume (steps of 0.02 in ln V), and the shape and atoms relaxed, in the same magnetic order, the pressure changes by +4.10 and −3.75 GPa, which is a bulk modulus of 196 GPa. Each 1% of volume changes a by 0.33% and c by 0.34%.", "The integral of the spin density's size, which is 0.85 μB per atom, changes by −5.07% when squeezed and by +5.04% when stretched, so d ln m/d ln V is 2.53. The net moment changes by −0.028 and +0.022 μB per formula unit."]}, "run_times": {"this_property": ["r²SCAN relaxation in a fixed cell, 5 runs (4 atoms, 3,388 k-points, spin-polarised): from 15 s (2 steps) to 20 s (3 steps) on 16 vCPUs, summing to 86 s."]}}